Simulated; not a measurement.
{"formula": "KTl3Cl4", "space_group": "Cmmm", "property": "effective masses", "method": {"name": "r²SCAN+rVV10 without spin–orbit coupling or phonons, as the bare bands' conductivity masses, averaged over each edge's carriers at 300 K", "program": "The DFT code and BoltzTraP2 26.3.1", "known_error": "Without spin–orbit coupling, masses in compounds of Tl, Pb, Bi, Po or At can be far off, and in our tests on two lead chalcogenides were about four times the measured ones or more."}, "notes": ["A carrier's mass is the harmonic mean over directions.", "The distance to the next band is the least at one k-point, among the states within 0.1 eV of the edge.", "Spin–orbit coupling on its heavy atoms can change the masses markedly.", "Coordinates of k are in the reciprocal axes of the conventional cell.", "The remaining notes are on the crystal's structure and ground state.", "Without spin–orbit coupling, the gap in r²SCAN+rVV10 of a halide of Tl or Pb is typically about 10% too narrow.", "With spin–orbit coupling a gap in r²SCAN+rVV10 is usually too narrow, so it needn't be nearer the real one than the gap without."], "structure": {"cell": {"a": 8.995, "b": 12.664, "c": 4.46}, "sites": [["K", "2a", 0, 0, 0], ["Tl", "2b", 0.5, 0, 0], ["Tl", "4f", 0.25, 0.25, 0.5], ["Cl", "4h", 0.2428, 0, 0.5], ["Cl", "4i", 0, 0.2459, 0]], "relaxed_in": "r²SCAN+rVV10", "starting_structure": "a calculated one from the Alexandria database"}, "values": {"electron_mass_mₑ": 0.41, "electron_masses_by_direction_mₑ": {"along c": 0.31, "along a": 0.33, "along b": 0.89}, "electron_density_of_states_mass_mₑ": 0.58, "effective_density_of_conduction_states_at_300_K_per_cm3": 1.1e+19, "conduction_bottom_at": "zone-boundary point k = (0, 1, 0.5)", "distance_to_the_next_conduction_band_eV": 0.2, "hole_mass_mₑ": 0.46, "hole_masses_by_direction_mₑ": {"along a": 0.45, "along b": 0.46, "along c": 0.47}, "hole_density_of_states_mass_mₑ": 0.59, "effective_density_of_valence_states_at_300_K_per_cm3": 1.1e+19, "valence_top_at": "Γ", "distance_to_the_next_valence_band_eV": 1.23}, "ground_state": {"method": "r²SCAN+rVV10", "program": "dft", "energy_above_hull_meV_per_atom": 29, "magnetic_order": "none"}, "run_times": {"this_property": ["r²SCAN+rVV10 single point with band energies (8 atoms, 45 k-points, bands at 48 k-points): 13 s on 4 vCPUs (Intel Xeon).", "r²SCAN+rVV10 single point with band energies, 5 runs (8 atoms, 45 k-points): from 8 s (bands at 215 k-points) to 21 s (bands at 320 k-points) on 16 vCPUs (Intel Xeon), summing to 65 s.", "BoltzTraP2, band interpolation and Boltzmann transport (8 atoms, 3 bands, 525 irreducible k-points): 17 s on 4 vCPUs (AMD EPYC).", "Together these used 19 vCPU-minutes."]}}